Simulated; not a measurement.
{"material": "amorphous Zr₀.₈Be₀.₂O₁.₈ on GaN", "family": "amorphous insulators on GaN and silicon carbide", "design": {"channel": "GaN", "host": "Zr", "guest": "Be", "share": 0.2, "nitrogen": 0}, "what": "one periodic stack of amorphous Zr₀.₈Be₀.₂O₁.₈ and GaN(0001), with two interfaces", "formula": "Be8Ga120Zr32H18N120O81", "method": "Quenched from the melt with the learned potential PET-MAD, and partly relaxed in r²SCAN with the channel's inner planes held. The barriers use this stack's line-up, HSE06 edges for the channel, and dielectric-dependent PBE0 edges for the vibrating glass. The channel is two mirrored halves, whose backs are capped with hydrogen and face each other across a gap.", "check_against_measurements": {"summary": "Barriers for holes were compared with 18 photoemission values from three groups, mostly of simple oxides on GaN. A change of insulator within one group's values was 0.63 eV off, against 1.03 eV for predicting no change, but among the metal oxides alone it was hardly better than predicting no change. Barriers for electrons failed the same check (1.6 eV off, no better than no change), and oxynitrides, the interface's own dipole and the other properties are unchecked.", "properties": {"barrier for holes": {"bar": "missed, with an error in a change of 0.63 eV, where 0.5 was allowed and predicting no change gives 1.03", "least_change_taken_as_resolved": "0.65 eV"}}, "failed": {"barrier for electrons": "an error in a change of 1.63 eV, against a bar of 0.50 and 1.60 for predicting no change"}}, "known_limit": "Against 12 measured cases on GaN and SiC, ten of this method's conduction edges were within about 0.8 eV, as often high as low. MgO's was about 3 eV too low, and that of an oxide of Al and Ti 1.5 eV too high. So a change in the barrier for electrons between insulators was no better than predicting none.", "caveats": ["By our own rule, a cell is partly crystallised if its cations' strongest Bragg peak is over half a perfect crystal's. Glassy ones have 0.15 to 0.4 of it, and some lie between.", "The hybrid's gaps of these glasses can miss those of real films by about 2 eV either way. Silica's is 9.9 eV against a measured 8.9 (Afanas'ev and Stesmans, 2000), and MgO's barriers on GaN are 2.3 eV for holes and 0.1 for electrons, against a measured 1.2 and 2.8 (Supardan and colleagues, 2019)."], "against_photoemission": "This very pair wasn't compared. In the check's ZrO₂ on GaN, the insulator's conduction edge over the channel's valence edge is 0.32 eV below one group's measured value, and the barrier for holes is 0.75 eV above one group's measured value. This design may miss by another amount.", "quench_ps": 14.1, "partly_crystallised": false, "strongest_bragg_peak_of_the_cations": 0.229, "barriers_ev": {"electrons": 1.454, "holes": 1.029}, "r2scan_gap_at_one_k_point_ev": 2.37, "largest_force_left_ev_angstrom": 0.111, "structure_from_learned_potential": {"lattice_angstrom": [[9.567, 5.524, 0.0], [-9.567, 5.524, 0.0], [0.0, 0.0, 45.173]], "sites_fractional": [["Ga", 0.0078, 0.505, 0.6193], ["Ga", 0.1669, 0.8327, 0.6234], ["Ga", 0.0035, 0.0033, 0.6228], ["Ga", 0.1706, 0.3377, 0.6222], ["Ga", 0.3344, 0.6688, 0.6207], ["Ga", 0.3441, 0.1721, 0.6238], ["Ga", 0.5, 0.5042, 0.6204], ["Ga", 0.6722, 0.8402, 0.6186], ["Ga", 0.5001, 0.0055, 0.6215], ["Ga", 0.6722, 0.3451, 0.6182], ["Ga", 0.8365, 0.6715, 0.6206], ["Ga", 0.8372, 0.1694, 0.6188], ["N", 0.1718, 0.672, 0.6064], ["N", 0.3319, 0.0017, 0.6082], ["N", 0.1735, 0.1692, 0.6095], ["N", 0.3354, 0.5044, 0.6063], ["N", 0.5023, 0.8386, 0.6072], ["N", 0.5022, 0.338, 0.6059], ["N", 0.6676, 0.6695, 0.6065], ["N", 0.84, 0.0052, 0.6057], ["N", 0.668, 0.1724, 0.6073], ["N", 0.8413, 0.5083, 0.6058], ["N", 0.0043, 0.8381, 0.6075], ["N", 0.0045, 0.336, 0.6061], ["Ga", 0.1677, 0.6681, 0.5635], ["Ga", 0.3324, 0.0001, 0.5645], ["Ga", 0.1678, 0.1668, 0.565], ["Ga", 0.3334, 0.5005, 0.5635], ["Ga", 0.4998, 0.8338, 0.5638], ["Ga", 0.4992, 0.3334, 0.5633], ["Ga", 0.6666, 0.6663, 0.5634], ["Ga", 0.835, 0.0006, 0.5631], ["Ga", 0.6664, 0.1669, 0.5636], ["Ga", 0.8348, 0.5016, 0.563], ["Ga", 0.0012, 0.8344, 0.5643], ["Ga", 0.0013, 0.3339, 0.5633], ["N", 0.0, 0.5, 0.5494], ["N", 0.1667, 0.8333, 0.5494], ["N", 0.0, 0.0, 0.5494], ["N", 0.1667, 0.3333, 0.5494], ["N", 0.3333, 0.6667, 0.5494], ["N", 0.3333, 0.1667, 0.5494], ["N", 0.5, 0.5, 0.5494], ["N", 0.6667, 0.8333, 0.5494], ["N", 0.5, 0.0, 0.5494], ["N", 0.6667, 0.3333, 0.5494], ["N", 0.8333, 0.6667, 0.5494], ["N", 0.8333, 0.1667, 0.5494], ["Ga", 0.0, 0.5, 0.5061], ["Ga", 0.1667, 0.8333, 0.5061], ["Ga", 0.0, 0.0, 0.5061], ["Ga", 0.1667, 0.3333, 0.5061], ["Ga", 0.3333, 0.6667, 0.5061], ["Ga", 0.3333, 0.1667, 0.5061], ["Ga", 0.5, 0.5, 0.5061], ["Ga", 0.6667, 0.8333, 0.5061], ["Ga", 0.5, 0.0, 0.5061], ["Ga", 0.6667, 0.3333, 0.5061], ["Ga", 0.8333, 0.6667, 0.5061], ["Ga", 0.8333, 0.1667, 0.5061], ["N", 0.1667, 0.6667, 0.492], ["N", 0.3333, 1.0, 0.492], ["N", 0.1667, 0.1667, 0.492], ["N", 0.3333, 0.5, 0.492], ["N", 0.5, 0.8333, 0.492], ["N", 0.5, 0.3333, 0.492], ["N", 0.6667, 0.6667, 0.492], ["N", 0.8333, 1.0, 0.492], ["N", 0.6667, 0.1667, 0.492], ["N", 0.8333, 0.5, 0.492], ["N", 0.0, 0.8333, 0.492], ["N", 1.0, 0.3333, 0.492], ["Ga", 0.1667, 0.6667, 0.4486], ["Ga", 0.3333, 1.0, 0.4486], ["Ga", 0.1667, 0.1667, 0.4486], ["Ga", 0.3333, 0.5, 0.4486], ["Ga", 0.5, 0.8333, 0.4486], ["Ga", 0.5, 0.3333, 0.4486], ["Ga", 0.6667, 0.6667, 0.4486], ["Ga", 0.8333, 1.0, 0.4486], ["Ga", 0.6667, 0.1667, 0.4486], ["Ga", 0.8333, 0.5, 0.4486], ["Ga", 0.0, 0.8333, 0.4486], ["Ga", 1.0, 0.3333, 0.4486], ["N", 0.0, 0.5, 0.4345], ["N", 0.1667, 0.8333, 0.4345], ["N", 0.0, 0.0, 0.4345], ["N", 0.1667, 0.3333, 0.4345], ["N", 0.3333, 0.6667, 0.4345], ["N", 0.3333, 0.1667, 0.4345], ["N", 0.5, 0.5, 0.4345], ["N", 0.6667, 0.8333, 0.4345], ["N", 0.5, 0.0, 0.4345], ["N", 0.6667, 0.3333, 0.4345], ["N", 0.8333, 0.6667, 0.4345], ["N", 0.8333, 0.1667, 0.4345], ["Ga", 0.0, 0.5, 0.3911], ["Ga", 0.1667, 0.8333, 0.3911], ["Ga", 0.0, 0.0, 0.3911], ["Ga", 0.1667, 0.3333, 0.3911], ["Ga", 0.3333, 0.6667, 0.3911], ["Ga", 0.3333, 0.1667, 0.3911], ["Ga", 0.5, 0.5, 0.3911], ["Ga", 0.6667, 0.8333, 0.3911], ["Ga", 0.5, 0.0, 0.3911], ["Ga", 0.6667, 0.3333, 0.3911], ["Ga", 0.8333, 0.6667, 0.3911], ["Ga", 0.8333, 0.1667, 0.3911], ["N", 0.1667, 0.6667, 0.377], ["N", 0.3333, 1.0, 0.377], ["N", 0.1667, 0.1667, 0.377], ["N", 0.3333, 0.5, 0.377], ["N", 0.5, 0.8333, 0.377], ["N", 0.5, 0.3333, 0.377], ["N", 0.6667, 0.6667, 0.377], ["N", 0.8333, 1.0, 0.377], ["N", 0.6667, 0.1667, 0.377], ["N", 0.8333, 0.5, 0.377], ["N", 0.0, 0.8333, 0.377], ["N", 1.0, 0.3333, 0.377], ["H", 0.3333, 1.0, 0.3544], ["H", 0.1667, 0.1667, 0.3544], ["H", 0.3333, 0.5, 0.3544], ["H", 0.5, 0.8333, 0.3544], ["H", 0.6667, 0.6667, 0.3544], ["H", 0.6667, 0.1667, 0.3544], ["H", 0.8333, 0.5, 0.3544], ["H", 0.0, 0.8333, 0.3544], ["H", 1.0, 0.3333, 0.3544], ["Ga", 0.0014, 0.5027, 0.9992], ["Ga", 0.1675, 0.8371, 0.9998], ["Ga", 0.9998, 0.9991, 0.998], ["Ga", 0.1717, 0.3307, 0.0024], ["Ga", 0.3284, 0.6662, 1.0], ["Ga", 0.3331, 0.1622, 0.001], ["Ga", 0.4961, 0.4928, 0.9993], ["Ga", 0.6633, 0.8236, 0.0005], ["Ga", 0.5054, 0.9997, 0.0002], ["Ga", 0.6668, 0.3314, 0.9994], ["Ga", 0.8296, 0.6628, 0.9986], ["Ga", 0.8338, 0.164, 0.0005], ["N", 0.1635, 0.668, 0.014], ["N", 0.3372, 0.9976, 0.014], ["N", 0.1646, 0.1616, 0.0152], ["N", 0.3343, 0.5025, 0.0141], ["N", 0.4982, 0.8302, 0.0142], ["N", 0.5003, 0.3295, 0.0143], ["N", 0.663, 0.6584, 0.0148], ["N", 0.8315, 0.9954, 0.0129], ["N", 0.6695, 0.166, 0.0146], ["N", 0.8346, 0.4979, 0.0132], ["N", 0.9974, 0.8317, 0.013], ["N", 0.0023, 0.3346, 0.0131], ["Ga", 0.1662, 0.6669, 0.0574], ["Ga", 0.3341, 0.9996, 0.0574], ["Ga", 0.166, 0.1652, 0.0579], ["Ga", 0.3346, 0.5012, 0.0575], ["Ga", 0.4999, 0.833, 0.0573], ["Ga", 0.5004, 0.3332, 0.0573], ["Ga", 0.6662, 0.6652, 0.0574], ["Ga", 0.8335, 0.9991, 0.0569], ["Ga", 0.6669, 0.1668, 0.0575], ["Ga", 0.8335, 0.4999, 0.0569], ["Ga", 0.9992, 0.833, 0.0567], ["Ga", 0.0002, 0.334, 0.0572], ["N", 0.0, 0.5, 0.0717], ["N", 0.1667, 0.8333, 0.0717], ["N", 0.0, 0.0, 0.0717], ["N", 0.1667, 0.3333, 0.0717], ["N", 0.3333, 0.6667, 0.0717], ["N", 0.3333, 0.1667, 0.0717], ["N", 0.5, 0.5, 0.0717], ["N", 0.6667, 0.8333, 0.0717], ["N", 0.5, 0.0, 0.0717], ["N", 0.6667, 0.3333, 0.0717], ["N", 0.8333, 0.6667, 0.0717], ["N", 0.8333, 0.1667, 0.0717], ["Ga", 0.0, 0.5, 0.115], ["Ga", 0.1667, 0.8333, 0.115], ["Ga", 0.0, 0.0, 0.115], ["Ga", 0.1667, 0.3333, 0.115], ["Ga", 0.3333, 0.6667, 0.115], ["Ga", 0.3333, 0.1667, 0.115], ["Ga", 0.5, 0.5, 0.115], ["Ga", 0.6667, 0.8333, 0.115], ["Ga", 0.5, 0.0, 0.115], ["Ga", 0.6667, 0.3333, 0.115], ["Ga", 0.8333, 0.6667, 0.115], ["Ga", 0.8333, 0.1667, 0.115], ["N", 0.1667, 0.6667, 0.1292], ["N", 0.3333, 1.0, 0.1292], ["N", 0.1667, 0.1667, 0.1292], ["N", 0.3333, 0.5, 0.1292], ["N", 0.5, 0.8333, 0.1292], ["N", 0.5, 0.3333, 0.1292], ["N", 0.6667, 0.6667, 0.1292], ["N", 0.8333, 1.0, 0.1292], ["N", 0.6667, 0.1667, 0.1292], ["N", 0.8333, 0.5, 0.1292], ["N", 0.0, 0.8333, 0.1292], ["N", 1.0, 0.3333, 0.1292], ["Ga", 0.1667, 0.6667, 0.1725], ["Ga", 0.3333, 1.0, 0.1725], ["Ga", 0.1667, 0.1667, 0.1725], ["Ga", 0.3333, 0.5, 0.1725], ["Ga", 0.5, 0.8333, 0.1725], ["Ga", 0.5, 0.3333, 0.1725], ["Ga", 0.6667, 0.6667, 0.1725], ["Ga", 0.8333, 1.0, 0.1725], ["Ga", 0.6667, 0.1667, 0.1725], ["Ga", 0.8333, 0.5, 0.1725], ["Ga", 0.0, 0.8333, 0.1725], ["Ga", 1.0, 0.3333, 0.1725], ["N", 0.0, 0.5, 0.1867], ["N", 0.1667, 0.8333, 0.1867], ["N", 0.0, 0.0, 0.1867], ["N", 0.1667, 0.3333, 0.1867], ["N", 0.3333, 0.6667, 0.1867], ["N", 0.3333, 0.1667, 0.1867], ["N", 0.5, 0.5, 0.1867], ["N", 0.6667, 0.8333, 0.1867], ["N", 0.5, 0.0, 0.1867], ["N", 0.6667, 0.3333, 0.1867], ["N", 0.8333, 0.6667, 0.1867], ["N", 0.8333, 0.1667, 0.1867], ["Ga", 0.0, 0.5, 0.23], ["Ga", 0.1667, 0.8333, 0.23], ["Ga", 0.0, 0.0, 0.23], ["Ga", 0.1667, 0.3333, 0.23], ["Ga", 0.3333, 0.6667, 0.23], ["Ga", 0.3333, 0.1667, 0.23], ["Ga", 0.5, 0.5, 0.23], ["Ga", 0.6667, 0.8333, 0.23], ["Ga", 0.5, 0.0, 0.23], ["Ga", 0.6667, 0.3333, 0.23], ["Ga", 0.8333, 0.6667, 0.23], ["Ga", 0.8333, 0.1667, 0.23], ["N", 0.1667, 0.6667, 0.2441], ["N", 0.3333, 1.0, 0.2441], ["N", 0.1667, 0.1667, 0.2441], ["N", 0.3333, 0.5, 0.2441], ["N", 0.5, 0.8333, 0.2441], ["N", 0.5, 0.3333, 0.2441], ["N", 0.6667, 0.6667, 0.2441], ["N", 0.8333, 1.0, 0.2441], ["N", 0.6667, 0.1667, 0.2441], ["N", 0.8333, 0.5, 0.2441], ["N", 0.0, 0.8333, 0.2441], ["N", 1.0, 0.3333, 0.2441], ["H", 0.3333, 1.0, 0.2667], ["H", 0.1667, 0.1667, 0.2667], ["H", 0.3333, 0.5, 0.2667], ["H", 0.5, 0.8333, 0.2667], ["H", 0.6667, 0.6667, 0.2667], ["H", 0.6667, 0.1667, 0.2667], ["H", 0.8333, 0.5, 0.2667], ["H", 0.0, 0.8333, 0.2667], ["H", 1.0, 0.3333, 0.2667], ["O", 0.8253, 0.694, 0.6608], ["O", 0.8215, 0.856, 0.7056], ["O", 0.5001, 0.6628, 0.9117], ["O", 0.9604, 0.3316, 0.7746], ["O", 0.0104, 0.0067, 0.9567], ["O", 0.0535, 0.809, 0.9074], ["Be", 0.8223, 0.8298, 0.6708], ["O", 0.1416, 0.3858, 0.9017], ["O", 0.335, 0.8322, 0.9096], ["O", 0.6251, 0.7745, 0.9613], ["Be", 0.9099, 0.7847, 0.8939], ["O", 0.1234, 0.9201, 0.8194], ["Zr", 0.4128, 0.8641, 0.7584], ["O", 0.4729, 0.5185, 0.7929], ["O", 0.6626, 0.2654, 0.7106], ["Zr", 0.5172, 0.8362, 0.684], ["Zr", 0.332, 0.4943, 0.6888], ["O", 0.4827, 0.4702, 0.6612], ["Be", 0.3223, 0.3046, 0.9486], ["Zr", 0.7984, 0.9115, 0.7749], ["Zr", 0.9978, 0.391, 0.8733], ["O", 0.6301, 0.7651, 0.8045], ["O", 0.9333, 0.5703, 0.7624], ["O", 0.6895, 0.578, 0.7109], ["O", 0.6271, 0.4609, 0.9019], ["O", 0.6859, 0.3955, 0.6593], ["O", 0.8379, 0.1796, 0.6598], ["O", 0.2691, 0.0609, 0.7111], ["O", 0.2509, 0.853, 0.7778], ["Zr", 0.6341, 0.7914, 0.8781], ["O", 0.9121, 0.7654, 0.8591], ["O", 0.3067, 0.6914, 0.9591], ["O", 0.4224, 0.2009, 0.6628], ["O", 0.014, 0.6432, 0.8162], ["O", 0.5118, 0.1254, 0.8423], ["O", 0.4624, 0.8032, 0.8516], ["Zr", 0.6367, 0.5971, 0.9336], ["Zr", 0.7317, 0.4682, 0.74], ["Zr", 0.0325, 0.3419, 0.9408], ["O", 0.0792, 0.7793, 0.7249], ["O", 0.1701, 0.8582, 0.9583], ["O", 0.0003, 0.9241, 0.7562], ["Be", 0.6665, 0.7078, 0.7186], ["O", 0.563, 0.165, 0.8982], ["Zr", 0.318, 0.0982, 0.8284], ["O", 0.4652, 0.4501, 0.9587], ["O", 0.1647, 0.5132, 0.7128], ["O", 0.0624, 0.1498, 0.7115], ["Zr", 0.4084, 0.6347, 0.8245], ["Zr", 0.853, 0.4457, 0.8004], ["O", 0.657, 0.0109, 0.7082], ["Zr", 0.4668, 0.9717, 0.874], ["Zr", 0.0835, 0.3186, 0.7375], ["Zr", 0.2012, 0.2527, 0.8761], ["O", 0.7898, 0.9215, 0.8542], ["O", 0.8987, 0.2691, 0.7139], ["Zr", 0.6805, 0.175, 0.9343], ["O", 0.6571, 0.7334, 0.752], ["Be", 0.5185, 0.2139, 0.7653], ["O", 0.694, 0.2897, 0.7723], ["O", 0.9209, 0.3597, 0.8312], ["Zr", 0.1529, 0.7125, 0.9295], ["Zr", 0.0855, 0.7552, 0.8544], ["O", 0.918, 0.0694, 0.8055], ["Zr", 0.5852, 0.3274, 0.8704], ["Zr", 0.8305, 0.3448, 0.6806], ["Zr", 0.3734, 0.3501, 0.7678], ["Zr", 0.7018, 0.6298, 0.8189], ["Zr", 0.4481, 0.0838, 0.6998], ["O", 0.5165, 0.3334, 0.7438], ["O", 0.2746, 0.9294, 0.8606], ["O", 0.551, 0.6101, 0.8506], ["O", 0.1848, 0.3272, 0.9612], ["O", 0.4874, 0.9922, 0.6624], ["O", 0.3427, 0.6689, 0.6624], ["O", 0.3096, 0.1578, 0.9611], ["O", 0.8839, 0.5335, 0.7026], ["O", 0.7209, 0.4525, 0.8377], ["O", 0.8532, 0.1841, 0.9587], ["Be", 0.5277, 0.3591, 0.6656], ["O", 0.7944, 0.6349, 0.9592], ["O", 0.863, 0.0746, 0.7453], ["O", 0.9675, 0.9793, 0.6635], ["O", 0.0856, 0.0436, 0.8831], ["O", 0.6105, 0.9466, 0.9019], ["O", 0.6921, 0.8609, 0.6597], ["O", 0.3656, 0.8438, 0.7133], ["O", 0.0121, 0.2221, 0.8579], ["O", 0.771, 0.7627, 0.9048], ["O", 0.7157, 0.5288, 0.7838], ["O", 0.1538, 0.8029, 0.6637], ["Zr", 0.0448, 0.7806, 0.7774], ["O", 0.6685, 0.3056, 0.9593], ["Zr", 0.0484, 0.2795, 0.8116], ["Zr", 0.1527, 0.0214, 0.9312], ["O", 0.5461, 0.0017, 0.9593], ["O", 0.2677, 0.235, 0.9162], ["O", 0.0792, 0.6024, 0.8822], ["O", 0.0328, 0.5142, 0.9556], ["O", 0.3903, 0.2712, 0.8588], ["Zr", 0.8643, 0.0646, 0.6949], ["Be", 0.7852, 0.5831, 0.685], ["Be", 0.54, 0.6793, 0.7758], ["O", 0.6254, 0.9692, 0.7714], ["O", 0.3979, 0.192, 0.7889], ["O", 0.3045, 0.3918, 0.7283], ["O", 0.8747, 0.8024, 0.8027], ["O", 0.1731, 0.172, 0.8299], ["O", 0.1673, 0.2827, 0.7754], ["Zr", 0.7228, 0.1469, 0.7467], ["O", 0.8673, 0.3041, 0.9071], ["O", 0.5161, 0.6776, 0.7046], ["Zr", 0.9772, 0.9791, 0.839], ["O", 0.4933, 0.0782, 0.7463], ["Zr", 0.4895, 0.8074, 0.9372], ["Zr", 0.0642, 0.9518, 0.7138], ["Zr", 0.1167, 0.664, 0.6952], ["O", 0.1909, 0.3607, 0.6617], ["O", 0.2211, 0.4657, 0.8329], ["O", 0.006, 0.5021, 0.6601], ["O", 0.3984, 0.6934, 0.7797]]}, "structure_after_r2scan": {"lattice_angstrom": [[9.567, 5.524, 0.0], [-9.567, 5.524, 0.0], [0.0, 0.0, 45.173]], "sites_fractional": [["Ga", 0.0063, 0.5045, 0.6199], ["Ga", 0.1656, 0.832, 0.6237], ["Ga", 0.0017, 0.0024, 0.6231], ["Ga", 0.1692, 0.337, 0.6224], ["Ga", 0.333, 0.6681, 0.621], ["Ga", 0.341, 0.1699, 0.624], ["Ga", 0.4989, 0.5031, 0.6209], ["Ga", 0.6708, 0.84, 0.6192], ["Ga", 0.4986, 0.0048, 0.6218], ["Ga", 0.67, 0.3417, 0.6176], ["Ga", 0.8348, 0.6704, 0.6215], ["Ga", 0.8355, 0.1689, 0.6192], ["N", 0.1703, 0.6711, 0.6067], ["N", 0.3308, 0.0008, 0.6083], ["N", 0.1715, 0.1684, 0.6096], ["N", 0.3345, 0.5038, 0.6065], ["N", 0.501, 0.838, 0.6075], ["N", 0.4999, 0.3365, 0.6061], ["N", 0.6668, 0.6692, 0.607], ["N", 0.8386, 0.0048, 0.606], ["N", 0.6665, 0.17, 0.6069], ["N", 0.8395, 0.5075, 0.6062], ["N", 0.0024, 0.8367, 0.6079], ["N", 0.0031, 0.3358, 0.6064], ["Ga", 0.1675, 0.668, 0.5637], ["Ga", 0.3322, 0.0, 0.5646], ["Ga", 0.1676, 0.1667, 0.5651], ["Ga", 0.3334, 0.5005, 0.5637], ["Ga", 0.4997, 0.8338, 0.5639], ["Ga", 0.4987, 0.3332, 0.5633], ["Ga", 0.6665, 0.6664, 0.5637], ["Ga", 0.8349, 0.0007, 0.5632], ["Ga", 0.6661, 0.1663, 0.5635], ["Ga", 0.8349, 0.502, 0.5632], ["Ga", 0.0009, 0.8341, 0.5645], ["Ga", 0.0012, 0.334, 0.5635], ["N", 0.0, 0.5, 0.5494], ["N", 0.1667, 0.8333, 0.5494], ["N", 0.0, 0.0, 0.5494], ["N", 0.1667, 0.3333, 0.5494], ["N", 0.3333, 0.6667, 0.5494], ["N", 0.3333, 0.1667, 0.5494], ["N", 0.5, 0.5, 0.5494], ["N", 0.6667, 0.8333, 0.5494], ["N", 0.5, 0.0, 0.5494], ["N", 0.6667, 0.3333, 0.5494], ["N", 0.8333, 0.6667, 0.5494], ["N", 0.8333, 0.1667, 0.5494], ["Ga", 0.0, 0.5, 0.5061], ["Ga", 0.1667, 0.8333, 0.5061], ["Ga", 0.0, 0.0, 0.5061], ["Ga", 0.1667, 0.3333, 0.5061], ["Ga", 0.3333, 0.6667, 0.5061], ["Ga", 0.3333, 0.1667, 0.5061], ["Ga", 0.5, 0.5, 0.5061], ["Ga", 0.6667, 0.8333, 0.5061], ["Ga", 0.5, 0.0, 0.5061], ["Ga", 0.6667, 0.3333, 0.5061], ["Ga", 0.8333, 0.6667, 0.5061], ["Ga", 0.8333, 0.1667, 0.5061], ["N", 0.1667, 0.6667, 0.492], ["N", 0.3333, 1.0, 0.492], ["N", 0.1667, 0.1667, 0.492], ["N", 0.3333, 0.5, 0.492], ["N", 0.5, 0.8333, 0.492], ["N", 0.5, 0.3333, 0.492], ["N", 0.6667, 0.6667, 0.492], ["N", 0.8333, 1.0, 0.492], ["N", 0.6667, 0.1667, 0.492], ["N", 0.8333, 0.5, 0.492], ["N", 0.0, 0.8333, 0.492], ["N", 1.0, 0.3333, 0.492], ["Ga", 0.1667, 0.6667, 0.4486], ["Ga", 0.3333, 1.0, 0.4486], ["Ga", 0.1667, 0.1667, 0.4486], ["Ga", 0.3333, 0.5, 0.4486], ["Ga", 0.5, 0.8333, 0.4486], ["Ga", 0.5, 0.3333, 0.4486], ["Ga", 0.6667, 0.6667, 0.4486], ["Ga", 0.8333, 1.0, 0.4486], ["Ga", 0.6667, 0.1667, 0.4486], ["Ga", 0.8333, 0.5, 0.4486], ["Ga", 0.0, 0.8333, 0.4486], ["Ga", 1.0, 0.3333, 0.4486], ["N", 0.0, 0.5, 0.4345], ["N", 0.1667, 0.8333, 0.4345], ["N", 0.0, 0.0, 0.4345], ["N", 0.1667, 0.3333, 0.4345], ["N", 0.3333, 0.6667, 0.4345], ["N", 0.3333, 0.1667, 0.4345], ["N", 0.5, 0.5, 0.4345], ["N", 0.6667, 0.8333, 0.4345], ["N", 0.5, 0.0, 0.4345], ["N", 0.6667, 0.3333, 0.4345], ["N", 0.8333, 0.6667, 0.4345], ["N", 0.8333, 0.1667, 0.4345], ["Ga", 0.0, 0.5, 0.3911], ["Ga", 0.1667, 0.8333, 0.3911], ["Ga", 0.0, 0.0, 0.3911], ["Ga", 0.1667, 0.3333, 0.3911], ["Ga", 0.3333, 0.6667, 0.3911], ["Ga", 0.3333, 0.1667, 0.3911], ["Ga", 0.5, 0.5, 0.3911], ["Ga", 0.6667, 0.8333, 0.3911], ["Ga", 0.5, 0.0, 0.3911], ["Ga", 0.6667, 0.3333, 0.3911], ["Ga", 0.8333, 0.6667, 0.3911], ["Ga", 0.8333, 0.1667, 0.3911], ["N", 0.1667, 0.6667, 0.377], ["N", 0.3333, 1.0, 0.377], ["N", 0.1667, 0.1667, 0.377], ["N", 0.3333, 0.5, 0.377], ["N", 0.5, 0.8333, 0.377], ["N", 0.5, 0.3333, 0.377], ["N", 0.6667, 0.6667, 0.377], ["N", 0.8333, 1.0, 0.377], ["N", 0.6667, 0.1667, 0.377], ["N", 0.8333, 0.5, 0.377], ["N", 0.0, 0.8333, 0.377], ["N", 1.0, 0.3333, 0.377], ["H", 0.3333, 1.0, 0.3544], ["H", 0.1667, 0.1667, 0.3544], ["H", 0.3333, 0.5, 0.3544], ["H", 0.5, 0.8333, 0.3544], ["H", 0.6667, 0.6667, 0.3544], ["H", 0.6667, 0.1667, 0.3544], ["H", 0.8333, 0.5, 0.3544], ["H", 0.0, 0.8333, 0.3544], ["H", 1.0, 0.3333, 0.3544], ["Ga", 0.0003, 0.5017, 0.9991], ["Ga", 0.1654, 0.8356, 0.9993], ["Ga", 0.9984, 0.9983, 0.9979], ["Ga", 0.1698, 0.3297, 0.0025], ["Ga", 0.3268, 0.6654, 0.0001], ["Ga", 0.3313, 0.1612, 0.0007], ["Ga", 0.4944, 0.4919, 0.9992], ["Ga", 0.6612, 0.8221, 0.0006], ["Ga", 0.5041, 0.9983, 0.0003], ["Ga", 0.6653, 0.33, 0.9994], ["Ga", 0.8274, 0.6611, 0.9989], ["Ga", 0.8318, 0.1625, 0.0006], ["N", 0.162, 0.6675, 0.0141], ["N", 0.3354, 0.9964, 0.0137], ["N", 0.1632, 0.1606, 0.0152], ["N", 0.3327, 0.5016, 0.0142], ["N", 0.4966, 0.829, 0.0145], ["N", 0.4987, 0.3283, 0.0143], ["N", 0.6612, 0.657, 0.015], ["N", 0.8302, 0.9942, 0.013], ["N", 0.6679, 0.1648, 0.0147], ["N", 0.8334, 0.4964, 0.0134], ["N", 0.9961, 0.8308, 0.0129], ["N", 0.0006, 0.3334, 0.0133], ["Ga", 0.1659, 0.667, 0.0573], ["Ga", 0.3338, 0.9994, 0.0572], ["Ga", 0.1658, 0.1651, 0.0578], ["Ga", 0.3344, 0.5012, 0.0574], ["Ga", 0.4996, 0.8329, 0.0574], ["Ga", 0.5002, 0.3331, 0.0572], ["Ga", 0.6659, 0.6649, 0.0575], ["Ga", 0.8333, 0.999, 0.0568], ["Ga", 0.6666, 0.1666, 0.0575], ["Ga", 0.8333, 0.4997, 0.0568], ["Ga", 0.9991, 0.833, 0.0566], ["Ga", 1.0, 0.3339, 0.0572], ["N", 0.0, 0.5, 0.0717], ["N", 0.1667, 0.8333, 0.0717], ["N", 0.0, 0.0, 0.0717], ["N", 0.1667, 0.3333, 0.0717], ["N", 0.3333, 0.6667, 0.0717], ["N", 0.3333, 0.1667, 0.0717], ["N", 0.5, 0.5, 0.0717], ["N", 0.6667, 0.8333, 0.0717], ["N", 0.5, 0.0, 0.0717], ["N", 0.6667, 0.3333, 0.0717], ["N", 0.8333, 0.6667, 0.0717], ["N", 0.8333, 0.1667, 0.0717], ["Ga", 0.0, 0.5, 0.115], ["Ga", 0.1667, 0.8333, 0.115], ["Ga", 0.0, 0.0, 0.115], ["Ga", 0.1667, 0.3333, 0.115], ["Ga", 0.3333, 0.6667, 0.115], ["Ga", 0.3333, 0.1667, 0.115], ["Ga", 0.5, 0.5, 0.115], ["Ga", 0.6667, 0.8333, 0.115], ["Ga", 0.5, 0.0, 0.115], ["Ga", 0.6667, 0.3333, 0.115], ["Ga", 0.8333, 0.6667, 0.115], ["Ga", 0.8333, 0.1667, 0.115], ["N", 0.1667, 0.6667, 0.1292], ["N", 0.3333, 1.0, 0.1292], ["N", 0.1667, 0.1667, 0.1292], ["N", 0.3333, 0.5, 0.1292], ["N", 0.5, 0.8333, 0.1292], ["N", 0.5, 0.3333, 0.1292], ["N", 0.6667, 0.6667, 0.1292], ["N", 0.8333, 1.0, 0.1292], ["N", 0.6667, 0.1667, 0.1292], ["N", 0.8333, 0.5, 0.1292], ["N", 0.0, 0.8333, 0.1292], ["N", 1.0, 0.3333, 0.1292], ["Ga", 0.1667, 0.6667, 0.1725], ["Ga", 0.3333, 1.0, 0.1725], ["Ga", 0.1667, 0.1667, 0.1725], ["Ga", 0.3333, 0.5, 0.1725], ["Ga", 0.5, 0.8333, 0.1725], ["Ga", 0.5, 0.3333, 0.1725], ["Ga", 0.6667, 0.6667, 0.1725], ["Ga", 0.8333, 1.0, 0.1725], ["Ga", 0.6667, 0.1667, 0.1725], ["Ga", 0.8333, 0.5, 0.1725], ["Ga", 0.0, 0.8333, 0.1725], ["Ga", 1.0, 0.3333, 0.1725], ["N", 0.0, 0.5, 0.1867], ["N", 0.1667, 0.8333, 0.1867], ["N", 0.0, 0.0, 0.1867], ["N", 0.1667, 0.3333, 0.1867], ["N", 0.3333, 0.6667, 0.1867], ["N", 0.3333, 0.1667, 0.1867], ["N", 0.5, 0.5, 0.1867], ["N", 0.6667, 0.8333, 0.1867], ["N", 0.5, 0.0, 0.1867], ["N", 0.6667, 0.3333, 0.1867], ["N", 0.8333, 0.6667, 0.1867], ["N", 0.8333, 0.1667, 0.1867], ["Ga", 0.0, 0.5, 0.23], ["Ga", 0.1667, 0.8333, 0.23], ["Ga", 0.0, 0.0, 0.23], ["Ga", 0.1667, 0.3333, 0.23], ["Ga", 0.3333, 0.6667, 0.23], ["Ga", 0.3333, 0.1667, 0.23], ["Ga", 0.5, 0.5, 0.23], ["Ga", 0.6667, 0.8333, 0.23], ["Ga", 0.5, 0.0, 0.23], ["Ga", 0.6667, 0.3333, 0.23], ["Ga", 0.8333, 0.6667, 0.23], ["Ga", 0.8333, 0.1667, 0.23], ["N", 0.1667, 0.6667, 0.2441], ["N", 0.3333, 1.0, 0.2441], ["N", 0.1667, 0.1667, 0.2441], ["N", 0.3333, 0.5, 0.2441], ["N", 0.5, 0.8333, 0.2441], ["N", 0.5, 0.3333, 0.2441], ["N", 0.6667, 0.6667, 0.2441], ["N", 0.8333, 1.0, 0.2441], ["N", 0.6667, 0.1667, 0.2441], ["N", 0.8333, 0.5, 0.2441], ["N", 0.0, 0.8333, 0.2441], ["N", 1.0, 0.3333, 0.2441], ["H", 0.3333, 1.0, 0.2667], ["H", 0.1667, 0.1667, 0.2667], ["H", 0.3333, 0.5, 0.2667], ["H", 0.5, 0.8333, 0.2667], ["H", 0.6667, 0.6667, 0.2667], ["H", 0.6667, 0.1667, 0.2667], ["H", 0.8333, 0.5, 0.2667], ["H", 0.0, 0.8333, 0.2667], ["H", 1.0, 0.3333, 0.2667], ["O", 0.8233, 0.6953, 0.6618], ["O", 0.8188, 0.8582, 0.706], ["O", 0.4969, 0.6585, 0.9122], ["O", 0.9529, 0.3301, 0.775], ["O", 0.0066, 0.0048, 0.9567], ["O", 0.0477, 0.8048, 0.9064], ["Be", 0.8192, 0.8323, 0.6711], ["O", 0.1383, 0.384, 0.9019], ["O", 0.3331, 0.8291, 0.91], ["O", 0.6196, 0.7695, 0.9619], ["Be", 0.9029, 0.7771, 0.8933], ["O", 0.1211, 0.9187, 0.8209], ["Zr", 0.413, 0.8659, 0.7593], ["O", 0.4563, 0.5128, 0.791], ["O", 0.6602, 0.2671, 0.7117], ["Zr", 0.5121, 0.8362, 0.6844], ["Zr", 0.3284, 0.4929, 0.6889], ["O", 0.4822, 0.4687, 0.6617], ["Be", 0.3168, 0.3011, 0.9484], ["Zr", 0.7942, 0.9134, 0.7754], ["Zr", 0.9955, 0.3889, 0.8737], ["O", 0.6305, 0.7555, 0.8056], ["O", 0.9303, 0.5694, 0.7625], ["O", 0.6912, 0.5865, 0.7131], ["O", 0.6248, 0.4537, 0.9025], ["O", 0.6755, 0.3783, 0.6585], ["O", 0.8327, 0.1805, 0.66], ["O", 0.2675, 0.061, 0.7133], ["O", 0.2481, 0.8532, 0.778], ["Zr", 0.6308, 0.7878, 0.8787], ["O", 0.9005, 0.7538, 0.8585], ["O", 0.3035, 0.6898, 0.9595], ["O", 0.4112, 0.1969, 0.6637], ["O", 0.0082, 0.6442, 0.8163], ["O", 0.5088, 0.1218, 0.8424], ["O", 0.462, 0.7971, 0.8525], ["Zr", 0.6327, 0.5905, 0.9335], ["Zr", 0.7283, 0.4696, 0.7413], ["Zr", 0.0288, 0.3378, 0.9408], ["O", 0.0741, 0.7794, 0.725], ["O", 0.163, 0.8532, 0.9578], ["O", 0.9978, 0.9256, 0.7559], ["Be", 0.6618, 0.7116, 0.7193], ["O", 0.5582, 0.1596, 0.8983], ["Zr", 0.3148, 0.0953, 0.8286], ["O", 0.4605, 0.446, 0.9589], ["O", 0.1608, 0.5143, 0.7128], ["O", 0.0567, 0.1487, 0.7115], ["Zr", 0.4094, 0.6272, 0.8253], ["Zr", 0.8522, 0.4445, 0.8005], ["O", 0.6521, 0.0081, 0.7093], ["Zr", 0.4649, 0.9675, 0.8738], ["Zr", 0.0762, 0.3161, 0.7374], ["Zr", 0.1994, 0.2535, 0.8755], ["O", 0.7893, 0.9181, 0.8556], ["O", 0.8928, 0.2687, 0.714], ["Zr", 0.6771, 0.1708, 0.9341], ["O", 0.6502, 0.7404, 0.7522], ["Be", 0.5154, 0.2148, 0.7659], ["O", 0.6886, 0.2903, 0.7735], ["O", 0.9267, 0.3648, 0.8314], ["Zr", 0.1493, 0.7088, 0.9288], ["Zr", 0.082, 0.7544, 0.8546], ["O", 0.911, 0.0707, 0.8064], ["Zr", 0.5829, 0.3228, 0.8703], ["Zr", 0.8247, 0.3464, 0.6807], ["Zr", 0.3633, 0.3436, 0.7674], ["Zr", 0.7203, 0.6391, 0.8222], ["Zr", 0.4449, 0.0851, 0.7004], ["O", 0.515, 0.3353, 0.7448], ["O", 0.2732, 0.9251, 0.861], ["O", 0.555, 0.6063, 0.8513], ["O", 0.1805, 0.3244, 0.9615], ["O", 0.4865, 0.9936, 0.6628], ["O", 0.3398, 0.6686, 0.6626], ["O", 0.3043, 0.1545, 0.9609], ["O", 0.8795, 0.5346, 0.7031], ["O", 0.7226, 0.4489, 0.8386], ["O", 0.8504, 0.1812, 0.9591], ["Be", 0.5227, 0.3539, 0.6649], ["O", 0.787, 0.6267, 0.96], ["O", 0.8616, 0.0778, 0.7459], ["O", 0.9641, 0.9795, 0.6637], ["O", 0.0842, 0.0415, 0.8826], ["O", 0.6083, 0.9436, 0.9025], ["O", 0.6894, 0.8624, 0.6602], ["O", 0.3633, 0.8437, 0.714], ["O", 0.0064, 0.2165, 0.8582], ["O", 0.7672, 0.757, 0.9055], ["O", 0.7187, 0.5375, 0.7855], ["O", 0.1532, 0.8052, 0.6641], ["Zr", 0.0421, 0.7811, 0.777], ["O", 0.6655, 0.3005, 0.9595], ["Zr", 0.0453, 0.2784, 0.8119], ["Zr", 0.1472, 0.0193, 0.9305], ["O", 0.5443, 0.9981, 0.9597], ["O", 0.2613, 0.233, 0.9161], ["O", 0.0763, 0.6006, 0.8828], ["O", 0.0311, 0.5107, 0.9559], ["O", 0.3871, 0.2667, 0.8592], ["Zr", 0.8579, 0.0648, 0.695], ["Be", 0.7943, 0.6009, 0.6886], ["Be", 0.5376, 0.6765, 0.7768], ["O", 0.6259, 0.9744, 0.7731], ["O", 0.3933, 0.1899, 0.7893], ["O", 0.2967, 0.3888, 0.7281], ["O", 0.8801, 0.8131, 0.8029], ["O", 0.1704, 0.1719, 0.8295], ["O", 0.158, 0.2789, 0.7752], ["Zr", 0.7211, 0.1501, 0.7476], ["O", 0.8641, 0.3015, 0.9074], ["O", 0.5118, 0.6769, 0.7047], ["Zr", 0.9753, 0.982, 0.839], ["O", 0.4913, 0.0793, 0.747], ["Zr", 0.4861, 0.8038, 0.9374], ["Zr", 0.0613, 0.9545, 0.7139], ["Zr", 0.1147, 0.665, 0.6955], ["O", 0.1877, 0.3591, 0.6619], ["O", 0.2226, 0.4578, 0.8355], ["O", 0.0022, 0.5033, 0.6606], ["O", 0.4003, 0.7015, 0.7822]]}, "definitions": "The barrier for holes is the channel's valence edge less the insulator's, and that for electrons is the insulator's conduction edge less the channel's. By our own rule, the glass's valence edge passes over one filled level for every 20 anions, which in oxides usually puts it 0.2 to 0.7 eV under the highest, and with nitrogen can put it further. Its conduction edge passes over up to as many empty levels that are spread over fewer than ten atoms.", "run_times": ["r²SCAN and HSE06 on the channel's crystal (4 atoms): 11 s on 16 vCPUs (Intel Xeon).", "melt, quench and vibrations of the glass with PET-MAD, 6 runs (98 atoms): 1,507 to 1,770 s each on 4 vCPUs (AMD EPYC).", "r²SCAN relaxation of the glass in the DFT code, 6 runs (98 atoms): 100 to 441 s each on 16 vCPUs (AMD EPYC, Intel Xeon).", "levels of the glass in the DFT code, once with HSE06 and twice with dielectric-dependent PBE0, 6 runs (98 atoms): 173 to 365 s each on 16 vCPUs (AMD EPYC, Intel Xeon).", "melt and quench of the insulator on the channel with PET-MAD, 10 runs (289 atoms): 825 to 2,373 s each on 16 vCPUs (AMD EPYC, Intel Xeon).", "r²SCAN relaxation of the stack in the DFT code, 10 runs (379 atoms): 349 to 1,138 s each on 16 vCPUs (AMD EPYC, Intel Xeon)."]}